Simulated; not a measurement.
{"compound": "Sr(C13H25N2)2", "formula": "C26H50N4Sr", "g_per_mol": 506.3, "ligands_with_charges_guessed_from_their_bond_lengths": {"C13H25N2": "CC(=CC(C)=NC(C)(C)C)[N-]C(C)(C)C, bound by 3 C and 2 N"}, "crystal": "The start is a measured structure (at 295 K, 2004, doi:10.1021/om049566c; COD 4062719). As it's used here, it's in P2_1/c and is made of molecules, with 4 C26H50N4Sr in a primitive cell.", "method": "Plane-wave PAW DFT in VASP 6.6.1, at 520 eV, without spin–orbit coupling. rev-vdW-DF2 relaxed the crystal, with its cell and in its starting symmetry unless a mode at Γ proved clearly unstable, and the free molecule. r²SCAN-D4, r²SCAN+rVV10 and, in all but the dearest crystals, PBE0-D4 are single points on those structures. The compound is taken to stay this crystal and to evaporate whole: melting, other crystal forms, the loss of a ligand and decomposition weren't calculated, so a value doesn't show that it can be sublimed. Each molecule is in a cube that keeps it over 9 Å from its images, with a dipole correction. The crystal's k-mesh is 2×2×1 for its energies, in a primitive cell of 10.4×11.4×23.8 Å, and repeats over at least 10.5 Å for its relaxation. PBE0's exact exchange is cut off at 7 Å in both phases. No larger or smaller molecule was tried in the vapour. Its vibrations weren't calculated, so it has no vapour pressure, and the crystal's stability is untested.", "known_errors": ["In a check against measurements, rev-vdW-DF2 met our marks for enthalpies and temperatures, but missed our mark for changes between like compounds. They're mostly halides, carbonyls, cyclopentadienyls and β-diketonates, with no amide or alkoxide. Some vibrations, single points and gases' shapes were redone after its first scores.", "On 69 measured crystals the enthalpy's mean error was 13% in rev-vdW-DF2, 13% in r²SCAN-D4, 19% in r²SCAN+rVV10 and 11% in PBE0-D4, with biases of +8%, +3%, +17% and +3%. Part of that is the measurements', as two of one compound differ by 13% on average, in the 39 that have several. In rev-vdW-DF2 the change between 92 like pairs was off by 14 kJ/mol (81% of its mean size), with the right sign in 40 of the 53 changes of 10 kJ/mol or more.", "On 29, the kelvins at which a measured pressure is reached were off by 8%, 12%, 8% and 12%, in that order of methods, and the pressures by a mean 1.0, 1.6, 1.0 and 1.7 powers of ten. For the 16 metal-organics, hypothetical packings included, log10 of the calculated pressure over the measured one averaged +1.2, +1.9, +0.1 and +2.4, and 9 M(acac)3's entropies of sublimation were 12 to 20% too high, which r²SCAN+rVV10's high enthalpies offset.", "Hypothetical packings were off by 24% in 25 enthalpies and 15% in 6 temperatures, in rev-vdW-DF2. The worst temperature, ZrBr4's, was off by -44%.", "A second DFT program, our DFT code, repeated 44 early crystals' static energies on the same structures. It differed by a mean 1.5% in r²SCAN+rVV10, but was always lower in rev-vdW-DF2: by 4 to 7% for compounds with carbon, and by up to 18% for halides.", "In small crystals, 680 eV (six tested) or finer grids (five) moved the static energies by 0.6% at most. Another 3 Å on the least vacuum and the mesh's least repeat (eleven) moved them by up to 0.3%, or 2% in SbI3. A larger cell for the vibrations moved six crystals' entropies by up to 1.6%, and their lowest optical modes by up to 7%, but in 39 whose first cell had forces of over 0.04 eV/Å it moved the entropy by up to 6%, and in 17 of those a low mode by 10 to 58%. ", "For a random 30 early molecules of over 35 atoms, a longer search of the gas's shapes, from another seed, gained at most 0.6 kJ/mol (0.3% of the static energy). "], "spin": {"net_unpaired_electrons": "0", "about": "No other spin of the crystal's own molecule was calculated."}, "sublimation": [{"change": "Sr(C13H25N2)2, crystal → Sr(C13H25N2)2, gas", "static_energy_kJ_per_mol": {"rev-vdW-DF2": 149.8, "r²SCAN-D4": 129.3, "r²SCAN+rVV10": 154.1, "PBE0-D4": 119.9, "range": "34.2 kJ/mol, 25% of their mean size"}, "enthalpy_at_298_K_kJ_per_mol_guessed_as_2RT_less": {"rev-vdW-DF2": 144.9, "r²SCAN-D4": 124.3, "r²SCAN+rVV10": 149.2, "PBE0-D4": 114.9, "range": "34.3 kJ/mol, 26% of their mean size"}}], "parts_of_the_first_static_energy_kJ_per_mol": {"parting_the_rigid_molecules_in_rev-vdW-DF2": 157.8, "their_relaxing_in_the_gas_in_rev-vdW-DF2": -8.0, "the_D4_term_of_r²SCAN-D4": 95.7, "the_D4_term_of_PBE0-D4": 148.7}, "in_rev-vdW-DF2": {"mean_bonds_Å": {"measured": {"Sr–N": 2.495, "Sr–C": 2.983}, "relaxed_crystal": {"Sr–N": 2.497, "Sr–C": 2.993}, "gas": {"Sr–N": 2.486, "Sr–C": 3.013}}, "crystal": {"density_g_per_cm3": 1.193, "short_contacts_between_molecules_Å": {"H···H": 2.01, "C···H": 2.81, "C···C": 3.74}, "space_group": "P2_1/c", "hall_symbol": "-P 2ybc", "cell_Å_and_degrees": [10.414, 11.408, 23.79, 90.0, 93.987, 90.0], "fractional_sites": "Sr 0.8092 0.1697 0.3722; N 0.9776 0.3130 0.4105; N 0.7157 0.2752 0.4507; N 0.6217 0.1323 0.3029; N 0.8365 0.9650 0.3389; C 0.1361 0.3863 0.4842; C 0.1304 0.1775 0.4531; C 0.2133 0.3287 0.3894; C 0.5025 0.2170 0.4881; C 0.7054 0.1066 0.5095; C 0.6826 0.3053 0.5517; C 0.6844 0.2777 0.2383; C 0.5171 0.1329 0.2061; C 0.4653 0.2961 0.2733; C 0.0394 0.8494 0.3659; C 0.9167 0.8233 0.2706; C 0.0297 0.0104 0.2950; C 0.9934 0.5114 0.3652; C 0.5772 0.4529 0.4305; C 0.4099 0.0610 0.3344; C 0.7492 0.7887 0.3870; C 0.1129 0.3051 0.4328; C 0.6494 0.2303 0.4989; C 0.5681 0.2076 0.2568; C 0.9525 0.9089 0.3192; C 0.7842 0.4230 0.3868; C 0.6179 0.9675 0.3664; C 0.9212 0.4086 0.3891; C 0.6949 0.3762 0.4244; C 0.5560 0.0579 0.3324; C 0.7401 0.9117 0.3621; H 0.1264 0.4796 0.4730; H 0.2336 0.3732 0.5045; H 0.0658 0.3668 0.5155; H 0.0575 0.1559 0.4830; H 0.2267 0.1631 0.4742; H 0.1192 0.1161 0.4173; H 0.1869 0.2821 0.3497; H 0.3080 0.2960 0.4060; H 0.2244 0.4224 0.3800; H 0.4512 0.3010 0.4897; H 0.4796 0.1764 0.4465; H 0.4648 0.1588 0.5201; H 0.6692 0.0664 0.5475; H 0.8113 0.1110 0.5152; H 0.6781 0.0486 0.4734; H 0.7879 0.3097 0.5600; H 0.6413 0.2663 0.5890; H 0.6456 0.3953 0.5470; H 0.7217 0.3369 0.2725; H 0.6575 0.3320 0.2011; H 0.7616 0.2169 0.2278; H 0.5927 0.0725 0.1936; H 0.4884 0.1903 0.1700; H 0.4327 0.0800 0.2155; H 0.3718 0.2547 0.2788; H 0.4496 0.3630 0.2400; H 0.4976 0.3410 0.3129; H 0.0538 0.9080 0.4026; H 0.1347 0.8304 0.3505; H 0.9997 0.7662 0.3800; H 0.8668 0.7447 0.2848; H 0.0038 0.7940 0.2507; H 0.8523 0.8675 0.2386; H 0.9691 0.0585 0.2630; H 0.0631 0.0724 0.3287; H 0.1158 0.9780 0.2754; H 0.0534 0.5567 0.3985; H 0.9254 0.5758 0.3459; H 0.0574 0.4827 0.3331; H 0.5831 0.5344 0.4062; H 0.5694 0.4769 0.4749; H 0.4877 0.4074 0.4160; H 0.3787 0.1443 0.3523; H 0.3606 0.0530 0.2921; H 0.3760 0.9892 0.3604; H 0.7673 0.7229 0.3546; H 0.6594 0.7641 0.4055; H 0.8281 0.7821 0.4200; H 0.7483 0.4994 0.3628; H 0.5528 0.9196 0.3922"}, "gas": {"Sr(C13H25N2)2": {"search": "The learned potential OrbMol-v2 relaxed 40 shaken starts, with any groups turned, and no other isomer tried. DFT relaxed the shape that it has in the crystal's start, and the potential's lowest. They ended within 0.3 kJ/mol.", "ligand_atoms_at_bonding_distance": "Sr has 6 C and 4 N", "dipole_D": 0.56, "structure_Å": "Sr -0.011 0.027 -0.268; N 1.820 1.521 -1.108; N 1.955 -0.651 1.059; N -1.906 0.505 1.243; N -1.855 -1.394 -1.171; C 3.578 2.576 -2.598; C 2.302 0.550 -3.236; C 1.110 2.744 -3.157; C 1.785 -2.596 2.692; C 1.895 -2.885 0.225; C 3.929 -2.091 1.431; C -1.877 2.824 0.681; C -3.852 1.890 1.883; C -1.643 2.239 3.086; C -1.660 -2.750 -3.316; C -3.859 -1.709 -2.594; C -1.945 -0.280 -3.281; C 2.308 3.764 -0.061; C 2.420 0.388 3.302; C -2.280 -0.796 3.362; C -2.230 -3.763 -0.409; C 2.203 1.891 -2.483; C 2.393 -2.016 1.398; C -2.319 1.819 1.764; C -2.325 -1.584 -2.554; C 1.884 1.750 1.300; C -1.841 -1.912 1.191; C 1.989 2.272 -0.030; C 2.089 0.429 1.813; C -2.011 -0.657 1.866; C -1.980 -2.274 -0.185; H 3.564 3.626 -2.282; H 3.920 2.553 -3.645; H 4.319 2.037 -1.986; H 3.080 -0.082 -2.781; H 2.543 0.704 -4.300; H 1.347 0.000 -3.185; H 0.138 2.224 -3.119; H 1.355 2.923 -4.217; H 0.988 3.721 -2.668; H 2.244 -2.187 3.600; H 0.701 -2.399 2.723; H 1.931 -3.689 2.712; H 2.236 -3.928 0.325; H 2.273 -2.484 -0.730; H 0.790 -2.898 0.199; H 4.342 -1.716 0.482; H 4.263 -3.132 1.572; H 4.353 -1.488 2.247; H -0.775 2.842 0.600; H -2.208 3.847 0.923; H -2.306 2.542 -0.295; H -4.314 1.629 0.919; H -4.171 2.907 2.162; H -4.239 1.195 2.643; H -2.056 1.720 3.960; H -1.784 3.320 3.247; H -0.560 2.042 3.035; H -0.567 -2.730 -3.167; H -1.856 -2.651 -4.396; H -2.032 -3.732 -3.001; H -4.214 -2.623 -2.099; H -4.219 -1.728 -3.636; H -4.315 -0.848 -2.082; H -2.364 0.588 -2.747; H -0.847 -0.169 -3.331; H -2.321 -0.269 -4.316; H 3.395 3.933 -0.009; H 1.864 4.252 0.819; H 1.927 4.265 -0.959; H 2.587 1.399 3.695; H 3.322 -0.205 3.503; H 1.595 -0.071 3.871; H -1.422 -0.424 3.944; H -3.161 -0.218 3.675; H -2.451 -1.845 3.634; H -3.125 -3.942 -1.019; H -2.367 -4.285 0.546; H -1.379 -4.225 -0.935; H 1.887 2.524 2.070; H -1.822 -2.768 1.867"}}}, "run_times": ["r²SCAN single point on a molecule, to choose its spin, in VASP (81 atoms): 58 s on 32 vCPUs (AMD EPYC).", "rev-vdW-DF2 relaxation of a crystal and its cell in VASP (324 atoms): 6,672 s on 32 vCPUs (AMD EPYC).", "single points on a crystal, up to r²SCAN+rVV10, in VASP (324 atoms): 1,368 s on 32 vCPUs (AMD EPYC).", "single points on a crystal, up to PBE0, in VASP (324 atoms): 6,836 s on 32 vCPUs (AMD EPYC).", "rev-vdW-DF2 single point on a molecule in its crystal's shape, in VASP (81 atoms): 142 s on 32 vCPUs (AMD EPYC).", "a search of a molecule's shapes, with the learned potential OrbMol-v2 (81 atoms): 417 s on 8 vCPUs (Intel Xeon).", "rev-vdW-DF2 relaxation of a molecule in VASP, 2 runs (81 atoms): 1,854 to 2,282 s each on 32 vCPUs (AMD EPYC).", "single points on a molecule, up to r²SCAN+rVV10, in VASP (81 atoms): 531 s on 32 vCPUs (AMD EPYC).", "single points on a molecule, up to PBE0, in VASP (81 atoms): 351 s on 32 vCPUs (AMD EPYC)."]}